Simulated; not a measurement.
{"formula": "Fe3Mo5N8", "space_group": "C2/m", "property": "Bader charges", "method": {"name": "r²SCAN, with Bader's analysis of the density", "program": "our DFT code", "known_error": "In our tests on over 100 crystals, our DFT code's and VASP's mean charges of an element differed by 0.01 e in the median, and by about 0.3 e at most, in perchlorates, where our DFT code's match a calculation with all the electrons."}, "notes": ["Sites are numbered by element in the order of the structure's list, and are given only where an element's atoms differ by 0.05 e or more.", "A Bader charge is not an oxidation state: in a salt it's usually smaller, and in an alloy it also counts how the atoms share the space.", "Our own script averages the atoms' charges, and gives any maximum of the density on a bond between two like atoms of a non-metal or metalloid to those atoms.", "Electrons between the atoms, as in an electride, count as an atom's unless the density has a maximum there.", "The remaining notes are on the crystal's structure and ground state.", "r²SCAN can give a metal moments that are too large, or that the real one lacks, and can choose the wrong order."], "values": {"mean_charges_e": {"Fe": 1.15, "Mo": 1.6, "N": -1.43}, "charges_of_unlike_sites_e": {"Fe1": 1.12, "Fe2": 1.17, "Mo1": 1.45, "Mo2": 1.64, "Mo3": 1.64}, "mean_basin_volumes_Å3": {"Fe": 9.0, "Mo": 10.6, "N": 9.6}}, "structure": {"cell": {"a": 22.637, "b": 2.849, "c": 4.961, "beta": 101.25}, "sites": [["Fe", "2a", 0, 0, 0], ["Fe", "4i", 0.2485, 0, 0.2111], ["Mo", "2d", 0, 0.5, 0.5], ["Mo", "4i", 0.125, 0, 0.1183], ["Mo", "4i", 0.3737, 0, 0.3869], ["N", "4i", 0.0654, 0, 0.7274], ["N", "4i", 0.1838, 0, 0.8351], ["N", "4i", 0.3155, 0, 0.6645], ["N", "4i", 0.4339, 0, 0.7666]], "relaxed_in": "r²SCAN", "starting_structure": "a calculated one from the Materials Project"}, "ground_state": {"method": "r²SCAN", "program": "our DFT code", "energy_above_hull_meV_per_atom": 27, "magnetic_order": "antiferromagnetic"}, "run_times": {"this_property": ["Our DFT code, r²SCAN single point with Bader charges (32 atoms, 320 k-points, spin-polarised): 2.3 min on 16 vCPUs (AMD EPYC)."]}}